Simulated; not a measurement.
{"series": "Ions by the loss of OH from GeF₄₋ₙ(OH)ₙ, in the gas", "what_changes": "the number of F ligands that OH replaces, n", "about": "These values are gathered from the members' own records, and the series may have further members that aren't given here. A pair of members is compared in the methods that have both. The methods disagree on it if two put it in opposite orders, each by more than any stated margin, and it's otherwise too close to tell if one is within that margin. Signs are counted likewise. A percentage is null where the mean size is within the margin. Agreement between methods doesn't show that they're right.", "quantities": [{"quantity": "the threshold at 0 K of dissociative attachment, with the electron on what is lost, in eV", "methods_and_checks": ["A threshold is the least energy that an electron has to bring for the parts at rest, with no barrier or resonance calculated, and a negative one means that the step gives out energy. Single points in PySCF, in a triple-zeta basis with diffuse functions (quadruple zeta for CCSD(T)), on ωB97X-D3(BJ) structures, with a shared spin–orbit shift and, unless the value is vertical, zero-point energy. A member may never have been made. Each ion has the lowest form that any start reached. Other isomers weren't searched for, and may lie lower. Thresholds of attachment aren't checked against measurements."], "members": [{"member": "e⁻ + GeF3(OH) → GeF3 + OH⁻", "ωB97M-V": 2.63, "PBE0-D3(BJ)": 2.66, "r²SCAN-D4": 2.6, "B2GP-PLYP-D3(BJ)": 2.69, "CCSD(T)": 2.79}, {"member": "e⁻ + GeF2(OH)2 → GeF2(OH) + OH⁻", "ωB97M-V": 2.67, "PBE0-D3(BJ)": 2.69, "r²SCAN-D4": 2.62, "B2GP-PLYP-D3(BJ)": 2.71, "CCSD(T)": 2.81}, {"member": "e⁻ + GeF(OH)3 → GeF(OH)2 + OH⁻", "ωB97M-V": 2.68, "PBE0-D3(BJ)": 2.68, "r²SCAN-D4": 2.6, "B2GP-PLYP-D3(BJ)": 2.71, "CCSD(T)": 2.81}, {"member": "e⁻ + Ge(OH)4 → Ge(OH)3 + OH⁻", "ωB97M-V": 2.71, "PBE0-D3(BJ)": 2.71, "r²SCAN-D4": 2.63, "B2GP-PLYP-D3(BJ)": 2.73, "CCSD(T)": 2.83}], "agreement": {"margin": 0.05, "all methods": {"on_each_member's_sign": {"agree": 4, "disagree": 0}, "on_each_pair's_order": {"agree": 0, "disagree": 0, "too_close_to_tell": 6}}, "PBE0-D3(BJ) against ωB97M-V": {"on_each_member's_sign": {"agree": 4, "disagree": 0}, "on_each_pair's_order": {"agree": 0, "disagree": 0, "too_close_to_tell": 6}, "mean_difference": 0.0125, "mean_absolute_difference_as_percent_of_the_mean_size": 0.5, "mean_absolute_difference_in_changes_between_members_as_percent_of_their_mean_size": null}, "r²SCAN-D4 against ωB97M-V": {"on_each_member's_sign": {"agree": 4, "disagree": 0}, "on_each_pair's_order": {"agree": 0, "disagree": 0, "too_close_to_tell": 6}, "mean_difference": -0.06, "mean_absolute_difference_as_percent_of_the_mean_size": 2.2, "mean_absolute_difference_in_changes_between_members_as_percent_of_their_mean_size": null}, "B2GP-PLYP-D3(BJ) against ωB97M-V": {"on_each_member's_sign": {"agree": 4, "disagree": 0}, "on_each_pair's_order": {"agree": 0, "disagree": 0, "too_close_to_tell": 6}, "mean_difference": 0.0375, "mean_absolute_difference_as_percent_of_the_mean_size": 1.4, "mean_absolute_difference_in_changes_between_members_as_percent_of_their_mean_size": null}, "CCSD(T) against ωB97M-V": {"on_each_member's_sign": {"agree": 4, "disagree": 0}, "on_each_pair's_order": {"agree": 0, "disagree": 0, "too_close_to_tell": 6}, "mean_difference": 0.138, "mean_absolute_difference_as_percent_of_the_mean_size": 5.1, "mean_absolute_difference_in_changes_between_members_as_percent_of_their_mean_size": null}}}, {"quantity": "the threshold at 0 K of dissociative ionisation, in eV", "methods_and_checks": ["A threshold is the least energy that an electron has to bring for the parts at rest, with no barrier or resonance calculated, and a negative one means that the step gives out energy. Single points in PySCF, in a triple-zeta basis with diffuse functions (quadruple zeta for CCSD(T)), on ωB97X-D3(BJ) structures, with a shared spin–orbit shift and, unless the value is vertical, zero-point energy. A member may never have been made. Each ion has the lowest form that any start reached. Other isomers weren't searched for, and may lie lower. The check that follows covers only the members that are marked as within it. On 16 measured thresholds of dissociative ionisation (of halomethanes, three hydrides and three carbonyls), ωB97M-V is off by a mean of 0.25 eV (2.1%), which passes the limit of 3% that was set beforehand, as do its trends."], "members": [{"member": "e⁻ + GeF3(OH) → GeF3⁺ + OH + 2 e⁻", "ωB97M-V": 14.46, "PBE0-D3(BJ)": 14.39, "r²SCAN-D4": 14.42, "B2GP-PLYP-D3(BJ)": 14.5, "CCSD(T)": 14.59}, {"member": "e⁻ + GeF2(OH)2 → GeF2(OH)⁺ + OH + 2 e⁻", "ωB97M-V": 13.61, "PBE0-D3(BJ)": 13.52, "r²SCAN-D4": 13.55, "B2GP-PLYP-D3(BJ)": 13.63, "CCSD(T)": 13.73}, {"member": "e⁻ + GeF(OH)3 → GeF(OH)2⁺ + OH + 2 e⁻", "ωB97M-V": 12.81, "PBE0-D3(BJ)": 12.71, "r²SCAN-D4": 12.74, "B2GP-PLYP-D3(BJ)": 12.82, "CCSD(T)": 12.93}, {"member": "e⁻ + Ge(OH)4 → Ge(OH)3⁺ + OH + 2 e⁻", "ωB97M-V": 12.11, "PBE0-D3(BJ)": 12.0, "r²SCAN-D4": 12.04, "B2GP-PLYP-D3(BJ)": 12.11, "CCSD(T)": 12.23}], "agreement": {"margin": 0.05, "all methods": {"on_each_member's_sign": {"agree": 4, "disagree": 0}, "on_each_pair's_order": {"agree": 6, "disagree": 0}}, "PBE0-D3(BJ) against ωB97M-V": {"on_each_member's_sign": {"agree": 4, "disagree": 0}, "on_each_pair's_order": {"agree": 6, "disagree": 0}, "mean_difference": -0.0925, "mean_absolute_difference_as_percent_of_the_mean_size": 0.7, "mean_absolute_difference_in_changes_between_members_as_percent_of_their_mean_size": 1.7}, "r²SCAN-D4 against ωB97M-V": {"on_each_member's_sign": {"agree": 4, "disagree": 0}, "on_each_pair's_order": {"agree": 6, "disagree": 0}, "mean_difference": -0.06, "mean_absolute_difference_as_percent_of_the_mean_size": 0.5, "mean_absolute_difference_in_changes_between_members_as_percent_of_their_mean_size": 1.3}, "B2GP-PLYP-D3(BJ) against ωB97M-V": {"on_each_member's_sign": {"agree": 4, "disagree": 0}, "on_each_pair's_order": {"agree": 6, "disagree": 0}, "mean_difference": 0.0175, "mean_absolute_difference_as_percent_of_the_mean_size": 0.1, "mean_absolute_difference_in_changes_between_members_as_percent_of_their_mean_size": 1.7}, "CCSD(T) against ωB97M-V": {"on_each_member's_sign": {"agree": 4, "disagree": 0}, "on_each_pair's_order": {"agree": 6, "disagree": 0}, "mean_difference": 0.123, "mean_absolute_difference_as_percent_of_the_mean_size": 0.9, "mean_absolute_difference_in_changes_between_members_as_percent_of_their_mean_size": 0.4}}}, {"quantity": "the threshold at 0 K of dissociative attachment, with the electron on what remains, in eV", "methods_and_checks": ["A threshold is the least energy that an electron has to bring for the parts at rest, with no barrier or resonance calculated, and a negative one means that the step gives out energy. Single points in PySCF, in a triple-zeta basis with diffuse functions (quadruple zeta for CCSD(T)), on ωB97X-D3(BJ) structures, with a shared spin–orbit shift and, unless the value is vertical, zero-point energy. A member may never have been made. Each ion has the lowest form that any start reached. Other isomers weren't searched for, and may lie lower. Thresholds of attachment aren't checked against measurements."], "members": [{"member": "e⁻ + GeF3(OH) → GeF3⁻ + OH", "ωB97M-V": 0.53, "PBE0-D3(BJ)": 0.58, "r²SCAN-D4": 0.6, "B2GP-PLYP-D3(BJ)": 0.69, "CCSD(T)": 0.8}, {"member": "e⁻ + GeF2(OH)2 → GeF2(OH)⁻ + OH", "ωB97M-V": 1.0, "PBE0-D3(BJ)": 1.05, "r²SCAN-D4": 1.06, "B2GP-PLYP-D3(BJ)": 1.15, "CCSD(T)": 1.25}, {"member": "e⁻ + GeF(OH)3 → GeF(OH)2⁻ + OH", "ωB97M-V": 1.45, "PBE0-D3(BJ)": 1.51, "r²SCAN-D4": 1.5, "B2GP-PLYP-D3(BJ)": 1.6, "CCSD(T)": 1.69}, {"member": "e⁻ + Ge(OH)4 → Ge(OH)3⁻ + OH", "ωB97M-V": 1.87, "PBE0-D3(BJ)": 1.92, "r²SCAN-D4": 1.9, "B2GP-PLYP-D3(BJ)": 2.01, "CCSD(T)": 2.09}], "agreement": {"margin": 0.05, "all methods": {"on_each_member's_sign": {"agree": 4, "disagree": 0}, "on_each_pair's_order": {"agree": 6, "disagree": 0}}, "PBE0-D3(BJ) against ωB97M-V": {"on_each_member's_sign": {"agree": 4, "disagree": 0}, "on_each_pair's_order": {"agree": 6, "disagree": 0}, "mean_difference": 0.0525, "mean_absolute_difference_as_percent_of_the_mean_size": 4.3, "mean_absolute_difference_in_changes_between_members_as_percent_of_their_mean_size": 0.7}, "r²SCAN-D4 against ωB97M-V": {"on_each_member's_sign": {"agree": 4, "disagree": 0}, "on_each_pair's_order": {"agree": 6, "disagree": 0}, "mean_difference": 0.0525, "mean_absolute_difference_as_percent_of_the_mean_size": 4.3, "mean_absolute_difference_in_changes_between_members_as_percent_of_their_mean_size": 2.9}, "B2GP-PLYP-D3(BJ) against ωB97M-V": {"on_each_member's_sign": {"agree": 4, "disagree": 0}, "on_each_pair's_order": {"agree": 6, "disagree": 0}, "mean_difference": 0.15, "mean_absolute_difference_as_percent_of_the_mean_size": 12.4, "mean_absolute_difference_in_changes_between_members_as_percent_of_their_mean_size": 1.3}, "CCSD(T) against ωB97M-V": {"on_each_member's_sign": {"agree": 4, "disagree": 0}, "on_each_pair's_order": {"agree": 6, "disagree": 0}, "mean_difference": 0.245, "mean_absolute_difference_as_percent_of_the_mean_size": 20.2, "mean_absolute_difference_in_changes_between_members_as_percent_of_their_mean_size": 3.6}}}]}